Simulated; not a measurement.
{"formula": "Sr4ZrN4", "space_group": "P-1", "property": "elastic stiffness", "method": {"name": "r²SCAN, from the stresses under strains of about 1% with the atoms relaxed, at 0 K", "program": "dft", "known_error": "In our tests of r²SCAN on semiconductors and insulators without moments, the bulk modulus was typically 6% from the measured one (167 crystals), and the shear modulus 4%, mostly too high (57)."}, "notes": ["The constants are the independent ones, in Voigt's notation, with x along a and y in the plane of a and b.", "The first three moduli are a polycrystal's, as Hill's means of Reuss's and Voigt's bounds, and they give the sound speeds and the Debye temperature. The hydrostatic bulk modulus is a single crystal's, in the limit of zero pressure. The minimum conductivity is Cahill's estimate of what vibrations alone would carry in the same solid fully disordered, at high temperature, and isn't the crystal's.", "An elastically stable crystal can still have unstable vibrations.", "The remaining notes are on the crystal's structure and ground state.", "The gap in r²SCAN is typically 20 to 30% too narrow, by our tests."], "structure": {"cell": {"a": 6.48, "b": 6.47, "c": 9.686, "alpha": 79.84, "beta": 71.52, "gamma": 67.68}, "sites": [["Sr", "2i", 0.0199, 0.2693, 0.4283], ["Sr", "2i", 0.0934, 0.7552, 0.1794], ["Sr", "2i", 0.2624, 0.2518, 0.0181], ["Sr", "2i", 0.4546, 0.2338, 0.6059], ["Zr", "2i", 0.3481, 0.7156, 0.7595], ["N", "2i", 0.1391, 0.516, 0.804], ["N", "2i", 0.2037, 0.9718, 0.6159], ["N", "2i", 0.3235, 0.4826, 0.3692], ["N", "2i", 0.3399, 0.8691, 0.9347]], "relaxed_in": "r²SCAN", "starting_structure": "a calculated one from the Materials Project"}, "values": {"bulk_modulus_GPa": 73.4, "shear_modulus_GPa": 30.4, "young_modulus_GPa": 80.2, "poisson_ratio": 0.32, "elastically_stable": true, "elastic_constants_GPa": {"C11": 133, "C12": 47.1, "C13": 58.4, "C22": 142, "C23": 44.0, "C33": 118, "C44": 24.9, "C55": 29.6, "C66": 35.1, "C14": 7.0, "C15": 12.3, "C16": -1.6, "C24": 9.4, "C25": -3.6, "C26": 0.4, "C34": 13.7, "C35": -11.7, "C36": 8.7, "C45": 6.4, "C46": -3.6, "C56": 0.3}, "density_g_per_cm3": 4.65, "hydrostatic_bulk_modulus_GPa": 70.1, "bulk_modulus_bounds_GPa": [70.1, 76.8], "shear_modulus_bounds_GPa": [26.7, 34.1], "universal_anisotropy_index": 1.5, "bulk_over_shear_modulus": 2.41, "young_moduli_along_x_y_z_GPa": [84.4, 117, 68.1], "linear_compressibilities_along_x_y_z_per_TPa": [2.99, 4.58, 6.7], "longitudinal_sound_speed_km_per_s": 4.95, "transverse_sound_speed_km_per_s": 2.56, "mean_sound_speed_km_per_s": 2.86, "debye_temperature_K": 315, "minimum_lattice_thermal_conductivity_W_per_m_K": 0.77}, "ground_state": {"method": "r²SCAN", "program": "dft", "energy_above_hull_meV_per_atom": 0, "magnetic_order": "none"}, "run_times": {"this_property": ["r²SCAN relaxation in a fixed cell for the elastic constants, 13 runs (18 atoms, 60 k-points): from 16 s (4 steps) to 48 s (6 steps) on 16 vCPUs (AMD EPYC), summing to 5.9 min."]}}